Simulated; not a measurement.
{"formula": "CaLa3Cu4", "space_group": "P4/mmm", "property": "electric field gradients and quadrupole couplings", "method": {"name": "r²SCAN", "program": "dft", "known_error": "In our tests on 74 crystals, 83 quadrupole couplings of various elements lay typically 10% from the measured ones, and within 25% four times in five, though small ones can be far off."}, "notes": ["The gradients are for atoms at rest. Vzz is the tensor's principal value of largest size. A coupling is the size of eQVzz/h, for the isotope's tabulated quadrupole moment Q (Stone, IAEA, INDC(NDS)-0833, 2021). A site's number counts its element's sites in the structure's order."], "caution": "Some of these results are doubtful; see the notes after them.", "values": {"sites": {"Ca": {"Vzz_1e21_V_per_m2": 0.01}, "La1": {"Vzz_1e21_V_per_m2": -3.35, "asymmetry": 0.0, "isotope": "139La", "quadrupole_coupling_size_MHz": 16.7, "highest_NQR_line_MHz": 3.58}, "La2": {"Vzz_1e21_V_per_m2": 3.83, "asymmetry": 0.0, "isotope": "139La", "quadrupole_coupling_size_MHz": 19.1, "highest_NQR_line_MHz": 4.09}, "La3": {"Vzz_1e21_V_per_m2": 0.32, "asymmetry": 0.0, "isotope": "139La", "quadrupole_coupling_size_MHz": 1.59, "highest_NQR_line_MHz": 0.341}, "Cu": {"Vzz_1e21_V_per_m2": 0.72, "asymmetry": 0.0, "Vzz_axis": "at right angles to c", "isotope": "63Cu", "quadrupole_coupling_size_MHz": 3.85, "highest_NQR_line_MHz": 1.92}}}, "structure": {"cell": {"a": 5.126, "c": 7.221}, "sites": [["Ca", "1a", 0, 0, 0], ["La", "1b", 0, 0, 0.5], ["La", "1c", 0.5, 0.5, 0], ["La", "1d", 0.5, 0.5, 0.5], ["Cu", "4i", 0, 0.5, 0.2534]], "relaxed_in": "r²SCAN", "starting_structure": "a calculated one from the Alexandria database"}, "ground_state": {"method": "r²SCAN", "program": "dft", "energy_above_hull_meV_per_atom": 56, "magnetic_order": "none"}, "notes_on_the_results": {"notes": ["Among the atoms of Cu, Vzz lies along 2 different directions.", "By Löwdin's projections, Cu's d orbitals hold 9.71 electrons, and dxy + dx²−y² − (dxz + dyz)/2 − dz² is +0.01, with z along the axis of Vzz. These counts move charge from anions to cations, so they compare only between sites with like neighbours, and to about 0.03 electron. A positive imbalance makes Vzz more positive, but uneven p orbitals, which aren't counted, often outweigh it.", "At Ca, La1, La2 and La3, a coarser mesh of k-points may change the gradient by up to a quarter, or by 0.04 × 10²¹ V/m² where it is small.", "At Ca the asymmetry comes out as 0.00, and 43Ca's coupling and highest NQR line as 0.0067 and 0.0014 MHz. Only Vzz is given as a value, and it shows only that the gradient is near zero, since in a metal so small a one may be mostly the k-mesh's noise."]}, "run_times": {"this_property": ["r²SCAN single point with electric field gradients (8 atoms, 2,048 k-points): 27 s on 16 vCPUs (Intel Xeon).", "r²SCAN single point with electric field gradients (8 atoms, 972 k-points): 44 s on 4 vCPUs (Intel Xeon).", "r²SCAN single point (8 atoms, 490 k-points): 33 s on 4 vCPUs (Intel Xeon).", "Together these used 12 vCPU-minutes."]}}